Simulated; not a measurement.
{"material": "amorphous Hf₂Sc₂O₇ on monolayer WS₂", "family": "amorphous insulators on monolayer channels", "design": {"channel": "WS2", "host": "Sc", "guest": "Hf", "share": 0.5, "nitrogen": 0}, "what": "one cell of amorphous Hf₂Sc₂O₇", "formula": "Hf18Sc18O63", "method": "Quenched from the melt with the learned potential PET-MAD, which also gave the vibrations, and relaxed with its cell in r²SCAN (our DFT code). The gap with vibrations is from one snapshot, so its difference from the gap at rest is noisy. A gap is at Γ. It passes over one filled level for every 20 anions, and up to as many empty ones that are spread over fewer than ten atoms. The optical permittivity is from r²SCAN in VASP.", "check_against_measurements": {"summary": "This method failed its check, against 20 barriers for holes by photoemission on MoS₂ and WS₂ of one or more layers. A change of insulator was 1.31 eV off (root mean square), where 0.5 was allowed and predicting no change gives 1.28. The values were 1.0 eV off, and the worst, one each of TiO₂ and ZnO, 2.5 eV. Three changes of channel on silica were 0.95 eV off, against 0.57. Six conduction edges by internal photoemission were from 0.4 eV too low to 1.4 eV too high. These figures are from before hydrogen was tethered to the anions in the melt. The channel's gap, which the barrier for electrons subtracts, is unchecked, as are the density, the permittivity and the bonds.", "properties": {}}, "caveats": ["By our own rule, a cell is partly crystallised if its cations' strongest Bragg peak is over half a perfect crystal's. Glassy ones have 0.15 to 0.4 of it, and some lie between.", "The hybrid's gaps of these glasses can miss those of real films by about 2 eV either way. Silica's is 9.9 eV against a measured 8.9 (Afanas'ev and Stesmans, 2000)."], "quench_ps": 13.8, "partly_crystallised": false, "density_g_cm3": 6.591, "optical_permittivity_zz": 4.116, "gap_ev": {"r2scan": 4.543, "hse06": 5.732, "dielectric_dependent_pbe0": 6.428, "dielectric_dependent_pbe0_with_vibrations": 6.025}, "cations": {"Hf": {"anions_around": 6.389, "median_bond_angstrom": 2.104}, "Sc": {"anions_around": 5.667, "median_bond_angstrom": 2.084}}, "largest_force_left_ev_angstrom": 0.047, "structure_from_learned_potential": {"lattice_angstrom": [[10.849, 0.0, 0.0], [0.0, 10.849, 0.0], [0.0, 0.0, 10.849]], "sites_fractional": [["O", 0.8579, 0.7753, 0.0195], ["Hf", 0.1279, 0.039, 0.8901], ["Hf", 0.3501, 0.8573, 0.9855], ["O", 0.0599, 0.975, 0.352], ["O", 0.9484, 0.7567, 0.2456], ["O", 0.061, 0.2578, 0.4346], ["O", 0.8593, 0.8024, 0.5022], ["Hf", 0.8651, 0.9603, 0.959], ["O", 0.1716, 0.6989, 0.3996], ["O", 0.6212, 0.0527, 0.6433], ["Sc", 0.4148, 0.1691, 0.8546], ["O", 0.2512, 0.4336, 0.8094], ["O", 0.7288, 0.2678, 0.481], ["O", 0.2808, 0.3701, 0.5677], ["O", 0.8421, 0.5113, 0.2648], ["Hf", 0.2519, 0.6238, 0.2448], ["O", 0.8202, 0.0731, 0.3475], ["O", 0.9838, 0.9081, 0.8245], ["Sc", 0.2191, 0.9758, 0.2404], ["O", 0.1923, 0.4572, 0.333], ["O", 0.6881, 0.99, 0.9074], ["Hf", 0.7968, 0.6764, 0.1832], ["O", 0.5392, 0.4608, 0.9892], ["O", 0.2446, 0.3949, 0.0734], ["Sc", 0.0539, 0.7693, 0.0853], ["O", 0.5889, 0.2217, 0.841], ["O", 0.1277, 0.8599, 0.5754], ["O", 0.272, 0.0209, 0.0565], ["Sc", 0.888, 0.608, 0.8985], ["Sc", 0.9087, 0.2726, 0.5635], ["Hf", 0.9578, 0.101, 0.2242], ["Sc", 0.4952, 0.3848, 0.1742], ["O", 0.4121, 0.1733, 0.6726], ["O", 0.2104, 0.8697, 0.8624], ["O", 0.9469, 0.6638, 0.7132], ["O", 0.4599, 0.2193, 0.0407], ["O", 0.0276, 0.3061, 0.7014], ["Hf", 0.6505, 0.1447, 0.3297], ["O", 0.4395, 0.9942, 0.8826], ["O", 0.4237, 0.5615, 0.1971], ["O", 0.5159, 0.2015, 0.4578], ["Sc", 0.9165, 0.2917, 0.8451], ["Hf", 0.1719, 0.5147, 0.9591], ["O", 0.2245, 0.8053, 0.1575], ["Sc", 0.0905, 0.0462, 0.5454], ["Sc", 0.4854, 0.6349, 0.0211], ["Hf", 0.5596, 0.9032, 0.7701], ["O", 0.1517, 0.1551, 0.2188], ["Sc", 0.7682, 0.9676, 0.5357], ["Sc", 0.2033, 0.2724, 0.713], ["O", 0.6047, 0.9772, 0.4184], ["Hf", 0.3088, 0.7532, 0.5258], ["O", 0.9819, 0.4452, 0.9363], ["O", 0.5291, 0.4109, 0.7019], ["Sc", 0.011, 0.4203, 0.3326], ["Sc", 0.5209, 0.8836, 0.2668], ["O", 0.8156, 0.0833, 0.0961], ["O", 0.4947, 0.7611, 0.867], ["O", 0.3086, 0.6502, 0.9849], ["O", 0.104, 0.591, 0.1378], ["Sc", 0.0178, 0.8033, 0.4105], ["Hf", 0.6436, 0.1459, 0.0263], ["O", 0.7056, 0.8289, 0.6815], ["Sc", 0.3585, 0.5021, 0.6697], ["O", 0.91, 0.0785, 0.58], ["Hf", 0.2788, 0.2203, 0.0983], ["O", 0.4823, 0.808, 0.1026], ["Sc", 0.8137, 0.3851, 0.1185], ["Hf", 0.6015, 0.2392, 0.6354], ["O", 0.7678, 0.5552, 0.042], ["Hf", 0.7839, 0.6765, 0.6269], ["Hf", 0.4303, 0.0466, 0.5137], ["Hf", 0.0965, 0.7703, 0.7461], ["O", 0.6809, 0.5936, 0.5012], ["O", 0.4209, 0.6061, 0.5321], ["O", 0.4224, 0.8843, 0.615], ["O", 0.3675, 0.2768, 0.2599], ["Hf", 0.2473, 0.2886, 0.406], ["O", 0.6658, 0.2759, 0.1818], ["O", 0.1551, 0.0849, 0.7157], ["Sc", 0.7414, 0.4454, 0.4171], ["O", 0.9642, 0.1278, 0.9077], ["O", 0.9135, 0.4459, 0.4858], ["O", 0.0243, 0.9652, 0.0837], ["O", 0.7613, 0.3025, 0.9627], ["Hf", 0.6473, 0.4146, 0.8475], ["O", 0.9408, 0.2886, 0.2099], ["O", 0.5846, 0.0472, 0.1811], ["O", 0.649, 0.73, 0.2706], ["O", 0.5811, 0.4455, 0.3266], ["O", 0.3716, 0.9807, 0.3414], ["O", 0.2317, 0.2021, 0.9049], ["O", 0.3992, 0.7468, 0.3511], ["Sc", 0.5291, 0.6143, 0.3759], ["O", 0.0669, 0.6757, 0.9159], ["O", 0.7387, 0.5674, 0.7856], ["O", 0.256, 0.1191, 0.4893], ["O", 0.2404, 0.6644, 0.6784], ["O", 0.7726, 0.3096, 0.7143]]}, "structure_after_r2scan": {"lattice_angstrom": [[10.983, -0.28, 0.198], [-0.28, 10.804, 0.047], [0.198, 0.047, 10.691]], "sites_fractional": [["O", 0.8544, 0.7751, 0.0193], ["Hf", 0.1129, 0.0407, 0.8773], ["Hf", 0.3434, 0.8672, 0.0043], ["O", 0.0559, 0.9725, 0.3515], ["O", 0.9424, 0.7596, 0.2461], ["O", 0.0737, 0.2393, 0.4539], ["O", 0.8638, 0.8111, 0.5053], ["Hf", 0.8565, 0.9601, 0.9554], ["O", 0.1739, 0.6982, 0.3971], ["O", 0.6211, 0.0547, 0.6405], ["Sc", 0.4147, 0.1671, 0.8513], ["O", 0.2475, 0.444, 0.8194], ["O", 0.7395, 0.2649, 0.4727], ["O", 0.2884, 0.3738, 0.5721], ["O", 0.8485, 0.5122, 0.2516], ["Hf", 0.2632, 0.6248, 0.2356], ["O", 0.8241, 0.0656, 0.3483], ["O", 0.9823, 0.9057, 0.82], ["Sc", 0.2301, 0.9872, 0.2714], ["O", 0.2037, 0.4601, 0.3314], ["O", 0.6866, 0.9883, 0.9049], ["Hf", 0.7925, 0.675, 0.182], ["O", 0.5312, 0.4647, 0.979], ["O", 0.2026, 0.38, 0.0788], ["Sc", 0.0542, 0.7769, 0.0898], ["O", 0.5884, 0.2194, 0.831], ["O", 0.1311, 0.8644, 0.5737], ["O", 0.3038, 0.0259, 0.0962], ["Sc", 0.883, 0.6123, 0.8986], ["Sc", 0.9174, 0.2782, 0.5558], ["Hf", 0.9609, 0.098, 0.2187], ["Sc", 0.5107, 0.3829, 0.1707], ["O", 0.4119, 0.1681, 0.6676], ["O", 0.2065, 0.879, 0.8767], ["O", 0.9474, 0.6695, 0.7112], ["O", 0.4642, 0.2267, 0.0372], ["O", 0.0266, 0.3238, 0.7027], ["Hf", 0.6603, 0.1393, 0.3253], ["O", 0.4481, 0.9971, 0.8954], ["O", 0.4289, 0.5465, 0.191], ["O", 0.526, 0.198, 0.4488], ["Sc", 0.9032, 0.2914, 0.8374], ["Hf", 0.1543, 0.5116, 0.9704], ["O", 0.2166, 0.8155, 0.1684], ["Sc", 0.0854, 0.0554, 0.5358], ["Sc", 0.4745, 0.6338, 0.0168], ["Hf", 0.5498, 0.8994, 0.7673], ["O", 0.1507, 0.156, 0.2247], ["Sc", 0.7699, 0.9711, 0.5338], ["Sc", 0.1956, 0.2871, 0.7204], ["O", 0.602, 0.9727, 0.418], ["Hf", 0.3124, 0.7591, 0.5137], ["O", 0.9643, 0.4419, 0.9479], ["O", 0.5286, 0.4099, 0.6981], ["Sc", 0.0244, 0.4435, 0.2951], ["Sc", 0.5213, 0.8721, 0.2718], ["O", 0.812, 0.0787, 0.0962], ["O", 0.4746, 0.7554, 0.8645], ["O", 0.2922, 0.6449, 0.0201], ["O", 0.0897, 0.5852, 0.1555], ["Sc", 0.0225, 0.7972, 0.4122], ["Hf", 0.6359, 0.1394, 0.0223], ["O", 0.6965, 0.8281, 0.6814], ["Sc", 0.3652, 0.513, 0.6751], ["O", 0.9077, 0.0832, 0.5855], ["Hf", 0.2805, 0.2218, 0.1017], ["O", 0.4762, 0.8037, 0.1042], ["Sc", 0.8255, 0.3835, 0.1058], ["Hf", 0.6065, 0.24, 0.6285], ["O", 0.7594, 0.5511, 0.0417], ["Hf", 0.784, 0.6835, 0.629], ["Hf", 0.4321, 0.0451, 0.5177], ["Hf", 0.1027, 0.7709, 0.7444], ["O", 0.6956, 0.589, 0.5006], ["O", 0.437, 0.6266, 0.5464], ["O", 0.4199, 0.8871, 0.628], ["O", 0.3682, 0.2844, 0.2571], ["Hf", 0.2478, 0.2945, 0.4088], ["O", 0.6712, 0.2702, 0.1787], ["O", 0.1501, 0.0997, 0.7047], ["Sc", 0.7568, 0.4447, 0.4108], ["O", 0.9544, 0.1289, 0.8958], ["O", 0.9328, 0.4432, 0.4604], ["O", 0.0239, 0.9731, 0.0716], ["O", 0.7506, 0.301, 0.9569], ["Hf", 0.6426, 0.4149, 0.8434], ["O", 0.945, 0.2872, 0.2075], ["O", 0.5759, 0.0417, 0.1826], ["O", 0.6479, 0.7309, 0.273], ["O", 0.5968, 0.4463, 0.3233], ["O", 0.3643, 0.9267, 0.3808], ["O", 0.2346, 0.191, 0.9089], ["O", 0.401, 0.7163, 0.3415], ["Sc", 0.5372, 0.6039, 0.3825], ["O", 0.063, 0.6742, 0.9209], ["O", 0.7362, 0.5734, 0.7877], ["O", 0.2664, 0.1104, 0.4587], ["O", 0.2388, 0.6681, 0.6749], ["O", 0.7736, 0.3193, 0.704]]}, "run_times": ["r²SCAN and HSE06 on the channel in our DFT code, 2 runs (3 to 12 atoms): 22 to 28 s each on 16 vCPUs (AMD EPYC, Intel Xeon).", "melt, quench and vibrations of the glass with PET-MAD, 6 runs (99 atoms): 1,914 to 2,050 s each on 4 vCPUs (AMD EPYC).", "r²SCAN relaxation of the glass in our DFT code, 6 runs (99 atoms): 105 to 473 s each on 16 vCPUs (AMD EPYC, Intel Xeon).", "levels of the glass in our DFT code, once with HSE06 and twice with dielectric-dependent PBE0, 6 runs (99 atoms): 345 to 867 s each on 16 vCPUs (AMD EPYC, Intel Xeon).", "melt and quench of the film with PET-MAD, 16 runs (122 atoms): 690 to 2,451 s each on 4 vCPUs (AMD EPYC, Intel Xeon).", "relaxation of the sheet on the film with PET-MAD and D3, 16 runs (158 atoms): 402 to 726 s each on 4 vCPUs (AMD EPYC).", "r²SCAN+rVV10 relaxation of the stack in our DFT code, 16 runs (158 atoms): 66 to 198 s each on 16 vCPUs (AMD EPYC, Intel Xeon)."]}